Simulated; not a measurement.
{"material": "amorphous SiO₂/largely crystalline HfO₂ with an oxide layer of 75% Ce and 25% Al", "family": "dipole layers between amorphous silica and largely crystalline hafnia", "design": {"dopant": "Al", "codopant": "Ce", "share": 75}, "added_cations_1e14_per_cm2": {"Al": 1.81, "Ce": 5.44}, "method": "Learned potentials made this structure. NEP89 quenched the two films, and PET-MAD relaxed them, and then, with every mass set to 25 u, melted the middle of the stack at 5000 K, held it at 3200 K for 4.5 ps, cooled it to 1400 K in 9 ps and then to 100 K, and relaxed it. r²SCAN at 500 eV (PAW, Γ point, dipole correction) then relaxed it for up to 12 steps, towards 0.12 eV/Å. Atoms tagged 0 stayed where the potentials put them, and those tagged 2 moved as one body. The undoped stacks' and crystalline oxides' values were calculated beforehand in the DFT code, with the same PAW files. A threshold shift is the vacuum step of a blank, which is the same stack with a layer of HfO₂, less this stack's.", "check_against_measurements": "This method missed its check: for six elements, differences between mean shifts were 0.32 V off, where 0.25 was allowed and predicting no change gives 0.44. That supports a large change's direction, and not its size. The other quantities are unchecked. Measured with Al alone, in other stacks: +40 mV for each 10¹⁴/cm² (Suarez-Segovia et al., IEEE Electron Device Letters), and +0.12 V for 0.56 nm of its oxide (Zheng et al., IEEE Transactions on Electron Devices, 2022). No measured shift was compared for Ce.", "limits": "There is no silicon channel, gate metal or fixed charge, and the layer was put at the interface by hand. The potentials have no explicit long-range electrostatics. PET-MAD's energies favour large dipoles more than r²SCAN's do, so it probably exaggerates differences between layers. The slab's free faces can set its gap. The melt's height is fixed by an assumed volume for each oxide, which the added thickness mostly repeats.", "note": "This is one small glass. Its step scatters from glass to glass by 0.6 to 1.2 V, depending on the layer, so only the mean of many is a prediction. A state's shares are as the DFT code divides it among the atoms, and another division would give other shares.", "zero_of_the_shifts": "The blank only adds HfO₂ to HfO₂, which should shift nothing, yet its vacuum step lies 0.26 ± 0.05 V from that of the stack with no layer, for an unknown cause. So the zero of these shifts is unsure by about that much, and those from the blank were mostly more negative than the measured ones.", "threshold_shift_of_all_cells_V": {"mean": -0.369, "standard_error": 0.062, "cells": 121, "mean_from_the_stack_with_no_layer": -0.102}, "r2SCAN": {"vacuum_step_hafnia_less_silica_eV": -1.364, "slab_gap_eV": 1.531, "highest_filled_state_shares": {"O": 0.92, "Si": 0.0, "Hf": 0.03, "Al": 0.0, "Ce": 0.04}, "lowest_empty_state_shares": {"O": 0.04, "Si": 0.0, "Hf": 0.0, "Al": 0.0, "Ce": 0.96}, "threshold_shift_V": -0.058, "largest_force_left_eV_per_angstrom": 0.114, "dopants": {"Al": {"effective_coordination_number": 3.97, "oxygen_bond_angstrom": 1.782, "share_of_its_oxygens_on_Si": 0.38, "share_of_its_oxygens_on_Hf": 0.5}, "Ce": {"effective_coordination_number": 4.95, "oxygen_bond_angstrom": 2.243, "share_of_its_oxygens_on_Si": 0.54, "share_of_its_oxygens_on_Hf": 0.42}}, "Si_O_Si_bridges": 39, "oxygens_on_one_Si": 18, "O_O_bonds": 0}, "structure_from_the_learned_potentials": {"cell_angstrom": [10.5, 10.5, 29.0], "elements": "O O Si O O O O O O Si Si O Si Si Si O O O Si O O O Si O O O Si Si O O Si O O O Si O Si O O Si O O O O O Si O Si O Si Si O O Si Si Si O O O O O Si O O O O Si Si O O O O Hf Hf O Hf O O Hf O Hf O O Hf Hf O Hf O Hf O O O O O O Hf O O O O O Hf O Hf O O Hf Hf O O Hf O O O O O O O O O Hf O O O O Hf O O Hf Hf Hf O O Hf O Hf Hf O O O O O Hf O Al O O Ce Ce O O Al O O O O Ce O Ce O Ce O O O O O Ce", "tags": "10000100011111010100010000011110100100011101110110011100100100010010101011121212111122212122221111112211112121212221212212112212111122222222112211111111111111111111111", "positions_angstrom": [[5.384, 2.271, 12.266], [2.27, 1.735, 8.313], [4.449, 5.534, 6.115], [8.019, 7.15, 5.122], [8.524, 3.012, 6.347], [7.099, 7.431, 16.684], [5.318, 6.712, 5.374], [0.569, 9.319, 8.563], [6.514, 10.289, 7.613], [2.692, 0.708, 9.563], [9.355, 1.027, 12.021], [5.882, 8.895, 9.701], [6.772, 7.195, 15.134], [0.388, 1.274, 14.871], [6.81, 8.898, 8.43], [3.801, 3.463, 15.034], [5.598, 1.404, 5.75], [8.355, 8.987, 9.068], [6.651, 0.181, 6.015], [6.735, 7.722, 7.32], [9.37, 0.597, 7.766], [8.034, 7.516, 14.199], [8.494, 4.187, 7.46], [1.124, 5.967, 8.238], [9.398, 8.479, 6.813], [2.342, 7.92, 7.091], [1.857, 1.486, 6.725], [9.532, 3.486, 10.135], [3.771, 1.579, 10.412], [4.556, 5.386, 12.439], [6.58, 1.78, 13.277], [7.057, 4.287, 8.16], [6.05, 0.701, 14.317], [2.818, 5.676, 6.021], [5.484, 4.293, 8.505], [5.389, 8.049, 14.87], [4.62, 2.615, 6.248], [8.17, 0.663, 5.578], [8.886, 5.684, 7.043], [5.591, 8.135, 11.102], [10.262, 1.329, 13.357], [5.134, 4.668, 10.073], [1.88, 10.378, 6.493], [4.283, 7.259, 10.703], [0.252, 7.077, 10.486], [1.029, 5.789, 9.886], [4.791, 5.529, 7.71], [2.472, 3.506, 14.073], [1.073, 10.274, 14.922], [1.972, 9.331, 7.726], [1.638, 6.504, 6.772], [8.066, 3.93, 10.692], [0.178, 7.812, 13.168], [4.041, 5.673, 10.922], [9.27, 1.555, 6.443], [6.573, 7.714, 5.7], [2.541, 5.458, 10.42], [0.367, 1.914, 6.166], [4.869, 4.063, 5.515], [9.796, 2.013, 10.798], [4.868, 2.918, 7.849], [9.285, 6.987, 6.161], [3.149, 9.836, 8.718], [5.435, 9.155, 12.304], [9.59, 3.572, 8.488], [6.321, 9.27, 5.228], [3.828, 1.836, 12.017], [9.541, 9.507, 8.069], [1.713, 0.138, 10.738], [3.066, 2.214, 5.928], [0.241, 4.491, 10.477], [0.346, 6.641, 5.77], [5.068, 4.787, 19.781], [8.689, 4.307, 19.749], [10.332, 0.296, 19.982], [3.266, 0.778, 22.34], [2.653, 8.096, 16.534], [8.515, 9.87, 21.862], [7.049, 7.094, 18.593], [6.764, 7.465, 23.875], [10.325, 1.71, 18.161], [5.114, 0.996, 18.15], [8.93, 8.144, 18.995], [6.936, 2.024, 18.233], [10.265, 6.026, 22.352], [3.261, 4.652, 23.825], [8.519, 3.361, 23.448], [7.038, 3.208, 13.917], [5.017, 8.613, 23.446], [6.521, 8.838, 19.463], [1.517, 7.142, 22.059], [5.014, 1.897, 22.055], [5.016, 7.144, 22.057], [3.263, 9.902, 23.808], [8.733, 3.002, 18.138], [8.361, 9.889, 19.724], [1.44, 0.01, 17.772], [8.387, 0.523, 18.128], [10.471, 3.136, 19.838], [1.503, 5.535, 18.184], [10.264, 7.464, 23.874], [3.266, 6.025, 22.352], [5.102, 6.381, 18.524], [1.753, 4.138, 19.545], [3.612, 0.207, 15.805], [8.659, 4.713, 15.465], [6.765, 6.028, 22.349], [4.972, 10.189, 19.681], [10.269, 2.212, 23.868], [6.791, 0.732, 20.228], [8.516, 8.616, 23.446], [8.522, 5.654, 18.277], [8.52, 4.62, 21.869], [1.52, 1.896, 22.05], [1.511, 9.868, 21.861], [6.672, 3.43, 19.634], [6.768, 9.908, 23.818], [1.615, 2.711, 17.936], [5.021, 9.869, 21.862], [10.27, 4.654, 23.826], [1.727, 9.789, 19.634], [3.266, 2.208, 23.875], [6.888, 5.858, 20.291], [7.798, 1.235, 12.363], [5.011, 4.618, 21.869], [5.015, 3.361, 23.45], [6.186, 5.638, 14.877], [6.766, 4.655, 23.82], [3.075, 6.988, 18.185], [4.631, 9.798, 14.096], [10.296, 6.749, 18.38], [3.212, 5.732, 20.217], [8.514, 7.145, 22.057], [10.267, 0.777, 22.342], [6.765, 2.214, 23.871], [1.516, 8.612, 23.446], [6.765, 0.779, 22.343], [3.268, 7.462, 23.878], [10.265, 9.906, 23.817], [8.517, 1.896, 22.055], [3.626, 8.813, 19.114], [3.207, 0.593, 20.26], [1.518, 3.36, 23.448], [1.516, 4.616, 21.866], [2.167, 9.771, 16.279], [1.818, 4.997, 14.136], [3.62, 5.733, 16.582], [1.485, 9.551, 12.594], [3.644, 2.317, 16.899], [10.362, 7.006, 16.405], [2.99, 8.466, 13.697], [6.998, 4.112, 15.461], [6.852, 7.079, 11.351], [3.745, 3.516, 18.97], [9.671, 9.956, 11.735], [1.278, 7.938, 19.111], [9.953, 6.047, 14.655], [1.551, 2.412, 14.859], [6.884, 4.883, 12.165], [8.841, 5.674, 12.554], [9.074, 7.741, 11.775], [3.425, 0.513, 12.881], [2.825, 3.008, 12.553], [6.206, 3.118, 16.699], [10.231, 5.704, 20.223], [10.012, 1.539, 16.162], [3.616, 6.418, 14.776]]}, "structure_after_r2SCAN": {"cell_angstrom": [10.5, 10.5, 29.0], "elements": "O O Si O O O O O O Si Si O Si Si Si O O O Si O O O Si O O O Si Si O O Si O O O Si O Si O O Si O O O O O Si O Si O Si Si O O Si Si Si O O O O O Si O O O O Si Si O O O O Hf Hf O Hf O O Hf O Hf O O Hf Hf O Hf O Hf O O O O O O Hf O O O O O Hf O Hf O O Hf Hf O O Hf O O O O O O O O O Hf O O O O Hf O O Hf Hf Hf O O Hf O Hf Hf O O O O O Hf O Al O O Ce Ce O O Al O O O O Ce O Ce O Ce O O O O O Ce", "tags": "10000100011111010100010000011110100100011101110110011100100100010010101011121212111122212122221111112211112121212221212212112212111122222222112211111111111111111111111", "positions_angstrom": [[5.792, 2.172, 12.036], [2.27, 1.735, 8.313], [4.449, 5.534, 6.115], [8.019, 7.15, 5.122], [8.524, 3.012, 6.347], [7.764, 7.344, 16.351], [5.318, 6.712, 5.374], [0.569, 9.319, 8.563], [6.514, 10.289, 7.613], [2.813, 0.742, 9.515], [9.74, 0.955, 11.901], [5.813, 8.853, 9.632], [7.233, 7.219, 14.856], [0.922, 1.214, 14.634], [6.81, 8.898, 8.43], [4.347, 3.422, 14.772], [5.598, 1.404, 5.75], [8.351, 8.998, 9.08], [6.651, 0.181, 6.015], [6.735, 7.722, 7.32], [9.37, 0.597, 7.766], [8.378, 7.718, 13.839], [8.494, 4.187, 7.46], [1.124, 5.967, 8.238], [9.398, 8.479, 6.813], [2.342, 7.92, 7.091], [1.857, 1.486, 6.725], [9.663, 3.426, 10.104], [4.07, 1.492, 10.221], [4.689, 5.374, 12.449], [6.959, 1.739, 13.111], [7.057, 4.287, 8.16], [6.394, 0.74, 14.216], [2.818, 5.676, 6.021], [5.484, 4.293, 8.505], [5.819, 8.032, 14.752], [4.62, 2.615, 6.248], [8.17, 0.663, 5.578], [8.886, 5.684, 7.043], [5.758, 8.064, 11.034], [10.708, 1.304, 13.173], [5.173, 4.668, 10.075], [1.88, 10.378, 6.493], [4.351, 7.268, 10.829], [0.363, 7.089, 10.449], [1.107, 5.78, 9.872], [4.791, 5.529, 7.71], [2.991, 3.438, 13.861], [1.539, 10.183, 14.693], [1.972, 9.331, 7.726], [1.638, 6.504, 6.772], [8.195, 3.756, 10.707], [0.57, 7.734, 13.01], [4.119, 5.662, 10.953], [9.27, 1.555, 6.443], [6.573, 7.714, 5.7], [2.619, 5.484, 10.434], [0.367, 1.914, 6.166], [4.869, 4.063, 5.515], [10.061, 1.95, 10.659], [4.868, 2.918, 7.849], [9.285, 6.987, 6.161], [3.149, 9.836, 8.718], [5.898, 9.101, 12.223], [9.59, 3.572, 8.488], [6.321, 9.27, 5.228], [4.224, 1.741, 11.816], [9.541, 9.507, 8.069], [1.892, 0.274, 10.756], [3.066, 2.214, 5.928], [0.336, 4.473, 10.453], [0.346, 6.641, 5.77], [5.835, 4.701, 19.444], [9.425, 4.259, 19.423], [11.073, 0.241, 19.718], [4.047, 0.707, 21.996], [3.193, 8.0, 16.301], [9.296, 9.799, 21.517], [7.821, 7.027, 18.268], [7.545, 7.394, 23.53], [11.032, 1.634, 17.909], [5.866, 0.889, 17.784], [9.695, 8.089, 18.608], [7.666, 1.948, 17.957], [11.046, 5.955, 22.007], [4.042, 4.581, 23.48], [9.3, 3.29, 23.103], [7.403, 3.185, 13.708], [5.798, 8.542, 23.101], [7.287, 8.758, 19.146], [2.298, 7.071, 21.714], [5.795, 1.826, 21.71], [5.797, 7.073, 21.712], [4.044, 9.831, 23.464], [9.433, 2.937, 17.856], [9.12, 9.802, 19.396], [1.974, -0.1, 17.516], [9.129, 0.452, 17.827], [11.21, 3.067, 19.522], [2.243, 5.441, 17.861], [11.045, 7.393, 23.53], [4.047, 5.954, 22.007], [5.875, 6.315, 18.229], [2.478, 4.08, 19.25], [4.073, 0.126, 15.632], [9.186, 4.61, 15.218], [7.546, 5.957, 22.004], [5.73, 10.104, 19.336], [11.05, 2.14, 23.523], [7.542, 0.673, 19.873], [9.297, 8.545, 23.102], [9.295, 5.595, 17.937], [9.302, 4.549, 21.524], [2.301, 1.825, 21.705], [2.292, 9.797, 21.516], [7.404, 3.347, 19.352], [7.549, 9.837, 23.473], [2.36, 2.605, 17.635], [5.802, 9.798, 21.518], [11.051, 4.583, 23.481], [2.467, 9.7, 19.349], [4.046, 2.137, 23.53], [7.673, 5.772, 19.942], [8.192, 1.095, 12.308], [5.792, 4.547, 21.524], [5.796, 3.29, 23.105], [6.761, 5.641, 14.526], [7.547, 4.584, 23.475], [3.828, 6.901, 17.948], [5.052, 9.777, 13.956], [11.063, 6.68, 18.039], [3.97, 5.679, 19.867], [9.295, 7.074, 21.713], [11.048, 0.706, 21.997], [7.546, 2.143, 23.526], [2.297, 8.541, 23.101], [7.546, 0.708, 21.998], [4.049, 7.391, 23.533], [11.046, 9.835, 23.472], [9.298, 1.825, 21.71], [4.366, 8.757, 18.756], [3.971, 0.517, 19.908], [2.299, 3.29, 23.103], [2.297, 4.546, 21.522], [2.643, 9.657, 16.035], [2.241, 4.882, 13.968], [4.349, 5.699, 16.34], [1.816, 9.401, 12.438], [4.346, 2.238, 16.641], [11.07, 6.85, 16.038], [3.421, 8.426, 13.571], [7.509, 4.112, 15.225], [6.991, 6.977, 11.127], [4.473, 3.429, 18.692], [10.019, 9.881, 11.629], [2.029, 7.84, 18.873], [10.491, 5.887, 14.342], [2.145, 2.27, 14.596], [7.058, 4.863, 12.07], [9.012, 5.68, 12.406], [9.194, 7.776, 11.716], [3.851, 0.426, 12.693], [3.276, 2.969, 12.319], [6.79, 3.141, 16.512], [11.011, 5.625, 19.876], [10.6, 1.541, 15.932], [3.988, 6.443, 14.579]]}, "run_times": ["melt and quench of 2 cells with the learned potential PET-MAD, 64 runs (167 atoms): 2,063 to 5,557 s each on 4 vCPUs (AMD EPYC, Intel Xeon).", "r²SCAN relaxation, 128 runs (167 atoms): 404 to 10,695 s each on 16 vCPUs (AMD EPYC, Intel Xeon).", "HSE06 single point, 3 runs (167 atoms): 471 to 1,102 s each on 16 vCPUs (AMD EPYC, Intel Xeon)."]}